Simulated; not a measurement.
{"defect": "N in place of O", "place": "4.6 Å from the electrode's outer plane at interface 1, in the monoclinic HfO₂", "stack": "monoclinic HfO₂(001) between Ti₃AlC(001) electrodes", "series": ["N in place of O, in a stack of monoclinic HfO₂(001) between Ti₃AlC(001) electrodes, by its depth"], "model": "The clean cell has 276 atoms and an area of 132 Å², with sides of 11.5 and 11.6 Å. It repeats the electrode and the oxide with no vacuum, so it's a shorted capacitor with two interfaces, whose outer planes of metal are 18.8 Å apart. The electrode is 5 atomic planes of cubic antiperovskite Ti₃AlC(001), ending in its planes of Ti and Al, as a stand-in for TiAlC. It's strained by −1.7% and −3.0% in the plane, to fit the oxide, which has r²SCAN's lattice. The oxide has its exact formula, with no further oxygen for the electrode. From interface 1 to 2, its planes of 10 cations have 10, 20, 20, 20, 20, 20 and 10 O atoms before, between and after them. The learned potential PET-MAD annealed its faces from 2200 K, with springs that kept the electrode whole and the layers from mixing. r²SCAN took the lowest of 2 such stacks, tried 14 local disturbances on it (none of the last round lowered it by over 0.06 eV), and relaxed its atoms and period. It is one model, and a real interface has many structures.", "method": "Plane-wave PAW DFT, with waves that fade out about a cutoff of 510 eV and end at 561, a shifted 2×2×1 k-mesh and 0.2 eV of Gaussian smearing, extrapolated to none. The meta-GGA r²SCAN and the screened hybrid HSE06 each relaxed all the atoms, and the meta-GGA LAK is a single point on r²SCAN's structures. Each functional's last run had a search for lower electronic states, and a free spin unless a note says otherwise. A hybrid gives the oxide the widest gap of these, and is the least suited to the metal. The learned potential PET-MAD relaxed 13 starts at this site. r²SCAN relaxed 2 of the resulting forms, and then the lowest with its ions moved as for a higher and a lower charge. HSE06 began from r²SCAN's lowest, from any near rival of another charge, and with those moves if a level lay near the Fermi level. Before r²SCAN's lowest form was chosen, another learned potential relaxed 64 distortions of the best so far, which gave no new form to try. The lattice is the clean stack's. Every formation energy includes r²SCAN's step to a 4×4×1 mesh, which is +0.00 eV. The oxide's band edges are its bulk's in the same functional, lined up by the potential at its inner atoms. The cell is neutral, so any charge on the defect comes from the electrodes, whose Fermi level sets it. Every value is for this cell's 7.5 × 10¹³ defects per cm², with no correction to a lone defect. Inside the oxide that density favours smaller charges, lowers a positive defect's levels and raises a negative one's. No value has vibrations or temperature.", "known_errors": "Against 10 measured barriers for electrons, in stacks with stoichiometric interfaces, HSE06 was 1.34 eV off on average (42% of their size), mostly too low. That failed our check, as it did no better between like cases than predicting no change. Against 8 measured barriers for electrons, in stacks with oxidised interfaces, HSE06 was 0.80 eV off on average (25% of their size), mostly too low. That failed our check, as it did no better between like cases than predicting no change. A defect's shift of the barrier had the measured sign in 9 of 9 cases in HSE06, as a median over sites, though 7 of those medians were under 0.1 eV. No formation energy or size of a shift was checked. Where this model's barriers differ from a real gate's, a defect inside the oxide can take another charge there, and its energy differs by about its charge times that. In r²SCAN, doubling the cell's area (at one k-point) lowered the formation energies of charged defects inside the oxide by 0.07 to 0.21 eV in HfO₂ (four cases, averaging 3.5% of their mean size) and by 0.4 to 0.5 eV in SiO₂ (three, 23%). It moved two in amorphous Al₂O₃ by −0.1 and +0.7 eV, the second of which had rebuilt the small cell's glass, and two at an interface by up to 0.06 eV. A harder search, from other random starts, agreed within 0.02 eV in 22 of 23 sampled cases, and lowered one O vacancy in a glass by 1.4 eV (23%). Both used only PET-MAD. Further starts from another learned potential lowered 5 of 50 cases by over 0.1 eV, by a median of 0.4 eV (19%) and up to 4.8, and the method says whether this case had those. No search annealed, so a lower form can still be missed, above all in a glass.", "notes": ["With a free spin HSE06 makes a false magnet of this electrode (0.12 μB on its average atom), so its values here have no spin.", "In LAK the spins of far atoms differ from the clean stack's, which adds noise to that energy."], "conventions": "A formation energy exchanges atoms with N₂ molecules and O₂ molecules. Edges and peaks count from the Fermi level, and the near atoms' places from the defect, with z rising through the oxide from interface 1 to 2. The barrier runs from the Fermi level to the oxide's conduction edge, and HSE06's is for its own relaxed stack. The bands' shift fades towards a far electrode because the two are shorted. A peak is one in the density of Kohn–Sham states on the oxide's atoms near the defect, between −5 and +2.8 eV, and isn't a charge transition level. An orbital of both spins that lay wholly on those atoms would count as two states. The defect's charge state counts from the clean site, and is inferred from the count of electrons, the spin and the electrode's gain of Bader electrons, where those agree. Other charge states are given if they were found within 0.7 eV in r²SCAN, or 0.35 in HSE06. The electrode's gain is a tenth to four fifths of the charge, since the oxide's polarisation offsets part of it, and its outer layer can take part.", "the_site_in_the_clean_stack_in_r²SCAN": [{"atom": "O132", "bonds_angstrom": ["Hf 2.07", "Hf 2.09", "Hf 2.11"], "bader_charge": -1.36}], "formation_energy_eV": {"HSE06": 2.58, "LAK": 2.68, "r²SCAN": 2.63}, "inferred_charge_state": {"HSE06": "−1", "LAK": "−1", "r²SCAN": "−1"}, "electron_barrier_of_the_clean_interface_eV": {"HSE06": 0.84, "LAK": 0.69, "r²SCAN": 0.57}, "agreement_of_the_functionals": {"formation_energy": "the same sign in all, with a spread of 0.10 eV, or 4% of its mean size"}, "relaxed_structure": {"HSE06": {"bonds_angstrom": {"N277": {"Hf146": 2.07, "Hf112": 2.09, "Hf138": 2.1, "Hf108": 2.51}}, "largest_move_of_a_host_atom_angstrom": {"within 5 Å": 0.28, "beyond": 0.12}, "near_atoms_angstrom": {"N277": [0.0, 0.0, 0.0], "Hf146": [1.77, 0.35, 1.01], "Hf112": [0.42, -1.4, -1.5], "Hf138": [-1.89, -0.7, 0.61], "Hf108": [-0.78, 1.7, -1.68], "O123": [-2.33, 1.18, -0.4], "O118": [-1.52, -1.89, -1.19], "O126": [2.35, -1.17, -0.65], "O102": [0.28, 0.23, -2.73], "O147": [1.0, 2.19, 1.49], "O153": [-1.82, 0.91, 2.12], "O162": [0.8, 0.0, 2.87], "O148": [-1.38, -2.51, 1.46], "O117": [0.94, 2.84, -1.33], "O131": [3.19, 1.28, -0.23], "O127": [0.85, -3.34, -0.23], "O156": [2.74, -1.35, 1.99]}}, "r²SCAN": {"bonds_angstrom": {"N277": {"Hf146": 2.07, "Hf112": 2.09, "Hf138": 2.1, "Hf108": 2.52}}, "largest_move_of_a_host_atom_angstrom": {"within 5 Å": 0.27, "beyond": 0.11}}}, "electrons": {"HSE06": {"oxide_edges_nearest_the_defect_in_the_clean_stack_eV": {"valence": -4.84, "conduction": 0.84}, "those_edges_as_the_layer_of_defects_shifts_them_eV": {"valence": -4.7, "conduction": 0.98}, "peaks_that_it_adds_in_that_gap": [{"eV": -4.11, "state": "filled", "states_on_the_near_atoms": 1.8, "mostly_on": ["N277"]}], "bader_electrons_gained_by_the_electrode": -0.24, "bader_charges": {"N277": -1.8, "Hf146": 2.71, "Hf112": 2.67, "Hf138": 2.71, "Hf108": 2.73}, "their_changes_from_the_clean_stack": {"Hf146": -0.06, "Hf112": -0.04, "Hf138": -0.05, "Hf108": 0.03}, "shift_of_the_oxide's_bands_eV_by_distance_from_that_interface": {"4 Å": 0.13, "8 Å": 0.14, "10 Å": 0.1, "13 Å": 0.07, "15 Å": 0.03}}, "LAK": {"oxide_edges_nearest_the_defect_in_the_clean_stack_eV": {"valence": -4.11, "conduction": 0.69}, "those_edges_as_the_layer_of_defects_shifts_them_eV": {"valence": -3.96, "conduction": 0.84}, "peaks_that_it_adds_in_that_gap": [{"eV": -3.43, "state": "filled", "states_on_the_near_atoms": 1.6, "mostly_on": ["N277"]}], "bader_electrons_gained_by_the_electrode": -0.28, "bader_charges": {"N277": -1.82, "Hf146": 2.71, "Hf112": 2.69, "Hf138": 2.72, "Hf108": 2.74}, "their_changes_from_the_clean_stack": {"Hf146": -0.06, "Hf112": -0.04, "Hf138": -0.05, "Hf108": 0.03}, "spin_on_the_near_atoms_muB": 0.0, "shift_of_the_oxide's_bands_eV_by_distance_from_that_interface": {"4 Å": 0.14, "8 Å": 0.15, "10 Å": 0.12, "13 Å": 0.08, "15 Å": 0.05}}, "r²SCAN": {"oxide_edges_nearest_the_defect_in_the_clean_stack_eV": {"valence": -4.01, "conduction": 0.57}, "those_edges_as_the_layer_of_defects_shifts_them_eV": {"valence": -3.88, "conduction": 0.71}, "peaks_that_it_adds_in_that_gap": [{"eV": -3.37, "state": "filled", "states_on_the_near_atoms": 1.7, "mostly_on": ["N277"]}], "bader_electrons_gained_by_the_electrode": -0.24, "bader_charges": {"N277": -1.76, "Hf146": 2.66, "Hf112": 2.63, "Hf138": 2.67, "Hf108": 2.68}, "their_changes_from_the_clean_stack": {"Hf146": -0.06, "Hf112": -0.04, "Hf138": -0.05, "Hf108": 0.03}, "spin_on_the_near_atoms_muB": 0.01, "shift_of_the_oxide's_bands_eV_by_distance_from_that_interface": {"4 Å": 0.12, "8 Å": 0.14, "10 Å": 0.11, "13 Å": 0.07, "15 Å": 0.04}}}, "run_times": ["search of the defect's forms with the learned potential PET-MAD (276 atoms): 269 s on 16 vCPUs (AMD EPYC).", "relaxation with r²SCAN (276 atoms): 187 s on 16 vCPUs (AMD EPYC).", "single point with r²SCAN, 3 runs (276 atoms): 1,720 to 3,830 s each on 32 vCPUs (AMD EPYC, AMD EPYC 9755).", "relaxation with r²SCAN, 5 runs (276 atoms): 855 to 2,484 s each on 32 vCPUs (AMD EPYC, AMD EPYC 9755, Intel Xeon).", "relaxations with a learned potential, and not DFT (276 atoms): 12 s on one shared H100.", "single point with r²SCAN (276 atoms): 109 s on one H200.", "single point with r²SCAN (276 atoms): 2,634 s on 60 vCPUs (Intel Xeon).", "single point with HSE06, 3 runs (276 atoms): 100 to 821 s each on one H200.", "relaxation with HSE06 (276 atoms): 51 s on one H200.", "relaxation with HSE06 (276 atoms): 2,251 s on 32 vCPUs (AMD EPYC 9755).", "run in the DFT code that needed a larger machine (276 atoms): 1,861 s on 32 vCPUs (Intel Xeon).", "single point with HSE06 (276 atoms): 5,171 s on 60 vCPUs (AMD EPYC).", "single point with LAK, 2 runs (276 atoms): 1,757 to 4,234 s each on 32 vCPUs (AMD EPYC, AMD EPYC 9755)."]}